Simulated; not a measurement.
{"series": "The resistivity of foreign atoms on the Nb site of NbSi2", "what_changes": "the foreign element", "about": "These values are gathered from the members' own records, and the series may have further members that aren't given here. A pair of members is compared in the methods that have both. The methods disagree on it if two put it in opposite orders, each by more than any stated margin, and it's otherwise too close to tell if one is within that margin. Signs are counted likewise. A percentage is null where the mean size is within the margin. Agreement between methods doesn't show that they're right.", "quantities": [{"quantity": "the added resistivity in the dilute limit, in µΩ·cm per at.%, as a mean over directions", "methods_and_checks": ["The cold residual resistivity of a lone relaxed defect, by plane-wave PAW DFT, with no spin–orbit coupling. This method passed its lab check on elemental metals. The main method differed from the measured residual resistivities of 67 solutes and vacancies, in 12 elemental metals, by 30% on average, where our limit for passing is 35%. The 6 vacancies were off by a factor of 1.6 on average (5 too high), and the 12 solutes in cobalt by a factor of 1.6 on average (11 too low). The worst was a magnetic solute, too low by a factor of 4.9 in r²SCAN, but within a quarter in three other functionals. The main method differed from 6 less certain values, among them Ru's only two, by a factor of 2.3 on average. We found no measurement for Rh, Ir or a compound."], "members": [{"member": "H bound to a vacancy on the Nb site", "r²SCAN": 70.8, "PBEsol": 69.6, "RPBE": 69.3, "LAK": 70.5}, {"member": "B off the middle of the Nb site", "note": "In r²SCAN it's only metastable, since the same atoms are 1.18 eV lower as a pair: B in a hole 2.7 Å from a vacancy on the Nb site.", "r²SCAN": 63.9, "PBEsol": 61.7, "RPBE": 62.6, "LAK": 64.9}, {"member": "C in a hole 2.6 Å from a vacancy on the Nb site", "r²SCAN": 84.9, "PBEsol": 82.9, "RPBE": 83.1, "LAK": 85.8}, {"member": "N bound to a vacancy on the Nb site", "r²SCAN": 68.5, "PBEsol": 68.8, "RPBE": 68.3, "LAK": 67.5}, {"member": "O bound to a vacancy on the Nb site", "note": "Another form lies within 0.04 eV, and may be the real one.", "r²SCAN": 70.3, "PBEsol": 70.8, "RPBE": 70.1, "LAK": 69.4}, {"member": "Al", "r²SCAN": 62.8, "PBEsol": 60.4, "RPBE": 60.9, "LAK": 63.1}, {"member": "P bound to a vacancy on the Nb site", "note": "In r²SCAN it's only metastable, since the same atoms are 0.14 eV lower as a pair: P on one of Si's sites, near Si on the Nb site.", "r²SCAN": 65.8, "PBEsol": 63.5, "RPBE": 63.9, "LAK": 65.9}, {"member": "Cl bound to a vacancy on the Nb site", "r²SCAN": 70.6, "PBEsol": 69.0, "RPBE": 69.8, "LAK": 71.2}, {"member": "Ti", "r²SCAN": 10.7, "PBEsol": 9.91, "RPBE": 10.4, "LAK": 11.0}, {"member": "Co", "note": "It has a moment only in r²SCAN, and r²SCAN tends to overstate metals' moments.", "r²SCAN": 81.4, "PBEsol": 84.1, "RPBE": 83.8}, {"member": "Ni", "r²SCAN": 89.5, "PBEsol": 88.9, "RPBE": 88.8, "LAK": 89.7}, {"member": "Cu", "r²SCAN": 84.9, "PBEsol": 82.7, "RPBE": 83.0, "LAK": 84.9}, {"member": "Ge", "r²SCAN": 65.2, "PBEsol": 63.7, "RPBE": 65.5, "LAK": 65.6}, {"member": "W", "r²SCAN": 9.88, "PBEsol": 9.61, "RPBE": 9.68, "LAK": 9.77}, {"member": "Pt", "r²SCAN": 80.5, "PBEsol": 80.2, "RPBE": 80.5, "LAK": 81.2}], "agreement": {"margin": 0.1, "PBEsol against r²SCAN": {"on_each_member's_sign": {"agree": 15, "disagree": 0}, "on_each_pair's_order": {"agree": 99, "disagree": 5, "too_close_to_tell": 1}, "mean_difference": -0.924, "mean_absolute_difference_as_percent_of_the_mean_size": 2.1, "mean_absolute_difference_in_changes_between_members_as_percent_of_their_mean_size": 6.5}, "RPBE against r²SCAN": {"on_each_member's_sign": {"agree": 15, "disagree": 0}, "on_each_pair's_order": {"agree": 98, "disagree": 6, "too_close_to_tell": 1}, "mean_difference": -0.667, "mean_absolute_difference_as_percent_of_the_mean_size": 1.6, "mean_absolute_difference_in_changes_between_members_as_percent_of_their_mean_size": 5.3}, "LAK against r²SCAN": {"on_each_member's_sign": {"agree": 14, "disagree": 0}, "on_each_pair's_order": {"agree": 89, "disagree": 1, "too_close_to_tell": 1}, "mean_difference": 0.156, "mean_absolute_difference_as_percent_of_the_mean_size": 0.8, "mean_absolute_difference_in_changes_between_members_as_percent_of_their_mean_size": 2.8}}}]}